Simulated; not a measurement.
{"material": "Pm-3m HoRh(110) on P-3m1 TiTe₂(0001)", "family": "joints between two conductors", "design": {"substrate": "TiTe2", "film": "HoRh", "fit": 1}, "method": "One abrupt interface between two stoichiometric slabs in vacuum, at 0 K, with the film strained to the substrate. Indices are on the axes of each space group's standard setting. Each crystal was relaxed beforehand in r²SCAN+rVV10 in VASP. The learned potential PET-MAD ranked its faces and endings, and with D3 chose the arrangement, and but for magnetic metals and some other magnets set the film's thinning and inner displacements and each slab's far face, which DFT holds as they are. r²SCAN+rVV10 in our DFT code (PAW, 480 eV, dipole correction) relaxed up to 6 Å on each side of the interface, and the same atoms of each slab alone, for up to three pairs of endings. The values are those of the pair with the highest work of separation less the cost of its two cuts, which is the potential's less what the bare slabs gain in DFT.", "check_against_measurements": {"summary": "The works were compared with published values for 30 pairs. The 6 pairs of solid elements, whose values rest on estimated surface energies, were 0.27 J/m² off (root mean square), but the 24 of a metal on a carbide, nitride or boride, mostly measured as liquid drops and then raised by 28% (the median by which the solid metals' calculated surface energies exceed their liquids' measured surface tensions), were 1.3 J/m² too high on average, and their differences hardly beat predicting none (1.15 against 1.26 J/m²). The work functions of 41 faces, nearly all of elements, were 0.31 eV off, and 0.11 eV too low on average. Works between other compounds, and the distance, are unchecked. About a fifth of the library was added after this comparison: most of its magnets, ordered alloys and semimetals, every crystal of over 24 atoms, and those with Pr, Nd or a noble gas.", "properties": {"work of separation": {"bar": "missed, with an error in a change of 1.18 J/m², against a bar of 0.45 and 1.44 for predicting no change", "least_change_taken_as_resolved": "1.45 J/m²"}, "contact potential": {"bar": "missed, with an error in a change of 0.41 eV, against a bar of 0.30 and 0.82 for predicting no change", "least_change_taken_as_resolved": "0.45 eV"}}}, "known_limit": "Where our DFT code holds a lanthanide's 4f shell in the core, it uses pslibrary's PAW files with an added f projector. That projector was set by agreement with VASP, so a repeat in VASP isn't wholly independent.", "warnings": ["The 4f electrons of Ho are held in the core, as for a trivalent atom, by pslibrary's PAW files with an added f projector that was set by agreement with VASP.", "Nothing tests how far the two crystals would react in time, or whether this interface could be grown. Other faces, endings or oxygen contents can give very different values."], "substrate": {"formula": "TiTe2", "space_group": "P-3m1", "lattice_lengths_A": [3.782, 3.782, 6.66], "face": "(0001)", "cells_in_the_ending": 1, "outer_planes_before_relaxing": "Te, Ti at 1.7 Å", "on_the_relaxed_bare_face": "each element's outermost atom lies at a depth of 0.0 Å for Te and 1.7 Å for Ti", "bare_work_function_eV": 5.01}, "film": {"formula": "HoRh", "space_group": "Pm-3m", "lattice_lengths_A": [3.374, 3.374, 3.374], "face": "(110)", "cells_in_the_ending": 1, "outer_planes_before_relaxing": "HoRh, HoRh at 2.4 Å", "on_the_relaxed_bare_face": "each element's outermost atom lies at a depth of 0.0 Å for Ho and 0.3 Å for Rh", "note": "The lattice lengths are the unstrained crystal's, and the bare levels the strained film's.", "bare_work_function_eV": 3.79}, "fit": "4 cells of HoRh(110) on 5 of TiTe₂(0001), with [001] along [1-100], in 61.9 Å² and 70 atoms; the film is strained by −0.9% and −2.9% in the plane and +2.1% along its normal", "values": {"work_of_separation_J_per_m2": 1.71, "shortest_distance_across_A": 2.61, "contact_potential_eV": -1.23}, "standard_errors": {}, "definitions": {"work_of_separation_J_per_m2": "The energy to part the interface into two relaxed slabs, with the film still strained.", "shortest_distance_across_A": "The shortest distance between an atom of the substrate and one of the film.", "contact_potential_eV": "The film's work function less the substrate's, on the bare faces that join."}, "search": ["the learned potential PET-MAD, with D3's dispersion, relaxed 32 placings, and has a work of separation of 1.91 J/m² for this one", "TiTe₂ ends, before relaxing and in one cell of its face, in Te, Ti at 1.7 Å", "HoRh ends, before relaxing and in one cell of its face, in HoRh, HoRh at 2.4 Å", "the potential has no spin, and was given Y in place of Ho"], "other_endings": [], "bonding": "shortest distance across 2.61 Å (Rh–Te, the film's atom first); contacts within 1.17 times their covalent radii and 0.7 Å of both atoms' shortest: Rh–Te 4.8 per nm² at 2.61–2.75 Å, Ho–Te 12.9 per nm² at 3.05–3.27 Å", "structure": {"cell_A": [[0.0, 6.551, 0.0], [-9.456, -3.276, 0.0], [0.0, 0.0, 35.84]], "symbols": "Te Ti Te Te Ti Te Te Ti Te Te Ti Te Te Ti Te Te Ti Te Te Ti Te Te Ti Te Te Ti Te Te Ti Te Ho Rh Ho Rh Ho Rh Ho Rh Ho Rh Ho Rh Ho Rh Ho Rh Ho Rh Ho Rh Ho Rh Ho Rh Ho Rh Ho Rh Ho Rh Ho Rh Ho Rh Ho Rh Ho Rh Ho Rh", "substrate_atoms": 30, "positions_from_the_learned_potential_A": [[-5.68, 1.09, 6.7], [-7.58, -0.01, 8.42], [-7.57, 2.18, 10.13], [-5.64, 1.1, 13.23], [-7.58, 0.14, 14.86], [-7.58, 2.16, 16.78], [-1.9, 1.09, 6.7], [-3.79, -0.01, 8.42], [-3.79, 2.18, 10.13], [-1.87, 1.09, 13.31], [-3.76, 0.05, 14.96], [-3.66, 2.15, 16.8], [-3.79, 4.36, 6.7], [-5.68, 3.26, 8.42], [-5.68, -1.09, 10.13], [-3.81, 4.36, 13.31], [-5.66, 3.19, 15.02], [-5.78, -1.08, 16.56], [-7.57, -2.19, 6.7], [-0.01, 6.54, 8.42], [-0.01, 2.18, 10.13], [-7.57, -2.21, 13.34], [-0.02, 6.47, 15.01], [-9.36, -1.08, 16.57], [-0.01, 4.36, 6.7], [-1.9, 3.26, 8.42], [-1.9, 5.46, 10.13], [-0.06, 4.38, 13.23], [-1.94, 3.31, 14.97], [-2.03, 5.43, 16.79], [-5.23, 3.73, 29.14], [-2.87, 2.1, 28.86], [-2.87, 3.73, 26.6], [-5.24, 2.09, 26.68], [-5.23, 3.73, 24.14], [-2.87, 2.09, 24.14], [-2.88, 3.73, 21.7], [-5.25, 2.1, 21.61], [-5.27, 3.73, 19.06], [-2.86, 2.09, 19.42], [-0.5, 3.73, 29.14], [-7.6, -1.18, 28.86], [-7.6, 0.46, 26.6], [-0.51, 2.09, 26.68], [-0.51, 3.73, 24.14], [-7.6, -1.18, 24.14], [-7.6, 0.44, 21.71], [-0.53, 2.09, 21.59], [-0.54, 3.73, 19.14], [-7.6, -1.16, 19.42], [-5.23, 0.46, 29.14], [-2.87, 5.37, 28.86], [-2.87, 0.46, 26.6], [-5.24, -1.18, 26.68], [-5.23, 0.46, 24.14], [-2.87, 5.37, 24.14], [-2.86, 0.45, 21.7], [-5.22, -1.19, 21.58], [-5.19, 0.45, 19.14], [-2.89, 5.37, 19.42], [-0.5, 0.46, 29.14], [-7.6, 2.1, 28.86], [-7.6, 3.73, 26.6], [-0.51, 5.37, 26.68], [-0.51, 0.46, 24.14], [-7.6, 2.09, 24.14], [-7.6, 3.74, 21.69], [-0.49, 5.37, 21.61], [-0.48, 0.46, 19.07], [-7.6, 2.07, 19.4]], "relaxed_positions_A": [[-5.68, 1.09, 6.7], [-7.58, -0.01, 8.42], [-7.57, 2.18, 10.13], [-5.66, 1.1, 13.3], [-7.59, 0.05, 14.89], [-7.58, 2.15, 16.77], [-1.9, 1.09, 6.7], [-3.79, -0.01, 8.42], [-3.79, 2.18, 10.13], [-1.9, 1.09, 13.33], [-3.78, 0.01, 14.98], [-3.69, 2.15, 16.81], [-3.79, 4.36, 6.7], [-5.68, 3.26, 8.42], [-5.68, -1.09, 10.13], [-3.8, 4.36, 13.34], [-5.65, 3.22, 15.03], [-5.78, -1.1, 16.6], [-7.57, -2.19, 6.7], [-0.01, 6.54, 8.42], [-0.01, 2.18, 10.13], [-7.58, -2.22, 13.36], [-0.05, 6.51, 15.02], [-9.38, -1.1, 16.61], [-0.01, 4.36, 6.7], [-1.9, 3.26, 8.42], [-1.9, 5.46, 10.13], [-0.06, 4.38, 13.3], [-1.92, 3.28, 14.99], [-2.02, 5.43, 16.81], [-5.24, 3.73, 29.07], [-2.87, 2.09, 28.79], [-2.87, 3.73, 26.52], [-5.24, 2.09, 26.61], [-5.24, 3.73, 24.07], [-2.87, 2.09, 24.07], [-2.89, 3.73, 21.67], [-5.25, 2.09, 21.6], [-5.27, 3.73, 19.11], [-2.83, 2.09, 19.41], [-0.51, 3.73, 29.07], [-7.6, -1.19, 28.79], [-7.6, 0.45, 26.52], [-0.51, 2.09, 26.61], [-0.51, 3.73, 24.07], [-7.6, -1.19, 24.07], [-7.6, 0.44, 21.68], [-0.53, 2.09, 21.58], [-0.54, 3.73, 19.16], [-7.6, -1.17, 19.45], [-5.24, 0.45, 29.07], [-2.87, 5.37, 28.79], [-2.87, 0.45, 26.52], [-5.24, -1.19, 26.61], [-5.24, 0.45, 24.07], [-2.87, 5.37, 24.07], [-2.86, 0.45, 21.67], [-5.22, -1.19, 21.58], [-5.21, 0.45, 19.16], [-2.92, 5.37, 19.41], [-0.51, 0.45, 29.07], [-7.6, 2.09, 28.79], [-7.6, 3.73, 26.52], [-0.51, 5.36, 26.61], [-0.51, 0.45, 24.07], [-7.6, 2.09, 24.07], [-7.6, 3.74, 21.67], [-0.49, 5.37, 21.61], [-0.48, 0.45, 19.11], [-7.6, 2.07, 19.38]], "largest_force_eV_per_A": 0.024}, "run_times": ["structure search with the learned potential PET-MAD and D3 (70 atoms): 112 s on 16 vCPUs (AMD EPYC).", "r²SCAN+rVV10 relaxation of a slab in our DFT code, 3 runs (30 to 70 atoms): 36 to 171 s each on 16 vCPUs (AMD EPYC, Intel Xeon).", "r²SCAN+rVV10 single point of a slab in our DFT code, 3 runs (30 to 70 atoms): 31 to 240 s each on 16 vCPUs (Intel Xeon)."]}